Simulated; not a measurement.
{"material": "Al(001) on PtSi(011) (MnP structure)", "family": "metal films on ceramics with which they would react", "design": {"metal": "Al(001)", "substrate": "PtSi(011)"}, "interface": "Al(001) on PtSi(011) (MnP structure)", "metal_structure": "fcc", "model": "A clean film on a clean face, at 0 K. It is strained to a common cell with at least six of its atoms to a layer, and never to a smaller one or a multiple of that, even where the two lattices match, so it usually meets the face at many different sites. The work of adhesion is the work to part them, or twice the metal's surface energy if that is less. The contact angle follows from it by the Young–Dupré equation.", "method": "r²SCAN+rVV10 with PAW at 450 eV, in the DFT code. The learned potential PET-MAD searched for the face's reconstruction and the film's placing, and DFT relaxed the lowest that it found, with the ceramic's lower half held and the film's outer layers rigid. There is no dipole correction. Each material's crystal and surface energy, and an insulator's band edges, were calculated once beforehand, and aren't among this design's timed runs.", "check_against_measurements": {"summary": "This method failed its check. On 45 pairs that would react, changes in the work of adhesion were 1.3 J/m² from those of liquid drops, mostly read at second hand, where 0.45 was allowed and predicting none gives 0.94. Under half of the large changes had the right sign. The drops' works were divided by 0.78, for temperature. A real drop lies on the products of its reaction, while this film lies on the unreacted crystal. The angle was not scored, and the height and any barrier are unchecked.", "properties": {}}, "work_of_adhesion_J_per_m2": 2.02, "work_to_part_J_per_m2": 2.02, "work_to_part_before_sides_relax_J_per_m2": 2.29, "work_to_part_by_PET_MAD_J_per_m2": 1.74, "given_back_as_sides_relax_J_per_m2": {"film": 0.09, "ceramic": 0.17}, "contact_angle_degrees": 46, "metal_surface_energy_J_per_m2": 1.2, "ceramic_surface_energy_mean_of_both_faces_J_per_m2": 1.5, "first_layer_above_highest_ceramic_atom_angstrom": 1.82, "first_layer_to_nearest_ceramic_atom": {"Al–Si": {"least_angstrom": 2.4, "mean_angstrom": 2.58, "film_atoms": 10, "film_atoms_near_the_least": 9, "near_means_within_angstrom": 0.35}, "Al–Pt": {"least_angstrom": 2.69, "mean_angstrom": 2.9, "film_atoms": 10, "film_atoms_near_the_least": 8, "near_means_within_angstrom": 0.35}}, "in_the_top_angstrom_of_a_cell_of_the_bare_face": "2 Si and 2 Pt", "area_angstrom2": 77.8, "film_principal_strains": [-0.007, -0.0159], "angle_as_laid_between_film_shortest_in_plane_bond_and_face_shortest_repeat_degrees": 0.0, "k_mesh": [5, 2, 1], "crystals": ["PtSi is indexed in Pnma, with a = 5.602 Å, b = 3.598 Å, c = 5.934 Å, as DFT relaxed it. It started from the Crystallography Open Database's entry 2106969, which PET-MAD relaxed first."], "structure_relaxed_by_PET_MAD": {"cell_angstrom": [[5.602, 0.0, 0.0], [0.0, 13.88, 0.0], [0.0, 0.0, 26.917]], "elements": ["Si", "Si", "Si", "Si", "Pt", "Pt", "Pt", "Pt", "Pt", "Pt", "Pt", "Pt", "Si", "Si", "Si", "Si", "Si", "Si", "Si", "Si", "Pt", "Pt", "Pt", "Pt", "Pt", "Pt", "Pt", "Pt", "Si", "Si", "Si", "Si", "Si", "Si", "Si", "Si", "Pt", "Pt", "Pt", "Pt", "Pt", "Pt", "Pt", "Pt", "Si", "Si", "Si", "Si", "Al", "Al", "Al", "Al", "Al", "Al", "Al", "Al", "Al", "Al", "Al", "Al", "Al", "Al", "Al", "Al", "Al", "Al", "Al", "Al", "Al", "Al", "Al", "Al", "Al", "Al", "Al", "Al", "Al", "Al", "Al", "Al", "Al", "Al", "Al", "Al", "Al", "Al", "Al", "Al"], "positions_angstrom": [[1.821, 2.981, 5.501], [1.821, 9.921, 5.501], [0.982, 6.449, 5.5], [0.982, 13.389, 5.5], [2.788, 5.042, 6.463], [2.788, 11.982, 6.463], [0.016, 1.569, 6.464], [0.016, 8.509, 6.464], [0.04, 4.416, 6.581], [0.04, 11.356, 6.581], [2.764, 0.948, 6.579], [2.764, 7.888, 6.579], [3.812, 2.991, 7.358], [3.812, 9.931, 7.358], [4.593, 6.46, 7.358], [4.593, 13.4, 7.358], [1.74, 4.65, 8.529], [1.74, 11.59, 8.529], [1.061, 1.18, 8.53], [1.061, 8.12, 8.53], [2.769, 6.689, 9.333], [2.769, 13.629, 9.333], [0.032, 3.218, 9.333], [0.032, 10.158, 9.333], [5.576, 6.112, 9.65], [5.564, 13.039, 9.63], [2.834, 2.619, 9.596], [2.838, 9.584, 9.632], [3.81, 4.683, 10.418], [3.797, 11.646, 10.504], [4.591, 1.229, 10.461], [4.588, 8.166, 10.483], [1.77, 6.408, 11.625], [1.825, 13.363, 11.607], [0.959, 3.033, 11.669], [1.007, 9.899, 11.597], [2.797, 1.556, 12.419], [2.831, 8.532, 12.423], [5.702, 5.04, 12.96], [5.594, 11.991, 12.432], [5.644, 0.93, 12.64], [5.647, 7.849, 12.665], [2.834, 4.386, 12.579], [2.765, 11.356, 12.745], [3.724, 6.48, 13.426], [3.821, 13.455, 13.508], [4.576, 2.93, 13.503], [4.671, 9.972, 13.393], [5.577, 23.237, 15.542], [5.707, 20.539, 15.205], [5.668, 17.861, 15.443], [5.523, 15.018, 15.303], [5.611, 26.014, 15.143], [8.274, 23.324, 15.041], [8.427, 20.589, 15.651], [8.412, 17.798, 15.279], [8.282, 15.013, 15.202], [8.351, 26.041, 15.368], [6.969, 24.708, 17.366], [7.004, 21.945, 17.442], [7.015, 19.152, 17.424], [6.979, 16.369, 17.302], [6.982, 13.599, 17.264], [4.154, 24.73, 17.331], [4.208, 21.954, 17.422], [4.241, 19.135, 17.374], [4.154, 16.365, 17.35], [4.194, 13.612, 17.335], [5.591, 23.326, 19.423], [5.591, 20.55, 19.423], [5.591, 17.774, 19.423], [5.591, 14.998, 19.423], [5.591, 26.102, 19.423], [8.392, 23.326, 19.423], [8.392, 20.55, 19.423], [8.392, 17.774, 19.423], [8.392, 14.998, 19.423], [8.392, 26.102, 19.423], [6.992, 24.714, 21.417], [6.992, 21.938, 21.417], [6.992, 19.162, 21.417], [6.992, 16.386, 21.417], [6.992, 13.61, 21.417], [4.191, 24.714, 21.417], [4.191, 21.938, 21.417], [4.191, 19.162, 21.417], [4.191, 16.386, 21.417], [4.191, 13.61, 21.417]]}, "structure_relaxed_by_DFT": {"cell_angstrom": [[5.602, 0.0, 0.0], [0.0, 13.88, 0.0], [0.0, 0.0, 26.917]], "elements": ["Si", "Si", "Si", "Si", "Pt", "Pt", "Pt", "Pt", "Pt", "Pt", "Pt", "Pt", "Si", "Si", "Si", "Si", "Si", "Si", "Si", "Si", "Pt", "Pt", "Pt", "Pt", "Pt", "Pt", "Pt", "Pt", "Si", "Si", "Si", "Si", "Si", "Si", "Si", "Si", "Pt", "Pt", "Pt", "Pt", "Pt", "Pt", "Pt", "Pt", "Si", "Si", "Si", "Si", "Al", "Al", "Al", "Al", "Al", "Al", "Al", "Al", "Al", "Al", "Al", "Al", "Al", "Al", "Al", "Al", "Al", "Al", "Al", "Al", "Al", "Al", "Al", "Al", "Al", "Al", "Al", "Al", "Al", "Al", "Al", "Al", "Al", "Al", "Al", "Al", "Al", "Al", "Al", "Al"], "positions_angstrom": [[1.821, 2.981, 5.501], [1.821, 9.921, 5.501], [0.982, 6.449, 5.5], [0.982, 13.389, 5.5], [2.788, 5.042, 6.463], [2.788, 11.982, 6.463], [0.016, 1.569, 6.464], [0.016, 8.509, 6.464], [0.04, 4.416, 6.581], [0.04, 11.356, 6.581], [2.764, 0.948, 6.579], [2.764, 7.888, 6.579], [3.812, 2.991, 7.358], [3.812, 9.931, 7.358], [4.593, 6.46, 7.358], [4.593, 13.4, 7.358], [1.74, 4.65, 8.529], [1.74, 11.59, 8.529], [1.061, 1.18, 8.53], [1.061, 8.12, 8.53], [2.769, 6.689, 9.333], [2.769, 13.629, 9.333], [0.032, 3.218, 9.333], [0.032, 10.158, 9.333], [5.563, 6.119, 9.628], [5.561, 13.05, 9.619], [2.838, 2.628, 9.575], [2.841, 9.592, 9.627], [3.814, 4.678, 10.399], [3.811, 11.644, 10.495], [4.577, 1.228, 10.448], [4.575, 8.163, 10.483], [1.767, 6.411, 11.613], [1.818, 13.353, 11.583], [0.963, 3.028, 11.649], [1.01, 9.903, 11.59], [2.807, 1.537, 12.368], [2.824, 8.525, 12.44], [5.701, 5.021, 12.933], [5.578, 11.979, 12.43], [5.648, 0.924, 12.59], [5.646, 7.855, 12.639], [2.839, 4.38, 12.554], [2.752, 11.355, 12.695], [3.752, 6.462, 13.383], [3.827, 13.454, 13.473], [4.551, 2.911, 13.487], [4.635, 9.963, 13.378], [5.588, 23.255, 15.503], [5.686, 20.541, 15.19], [5.683, 17.838, 15.405], [5.578, 15.032, 15.266], [5.626, 26.029, 15.15], [8.321, 23.345, 15.129], [8.431, 20.592, 15.579], [8.411, 17.792, 15.276], [8.311, 15.003, 15.211], [8.35, 26.077, 15.344], [6.975, 24.713, 17.303], [7.004, 21.944, 17.358], [7.015, 19.161, 17.346], [6.988, 16.372, 17.279], [6.994, 13.608, 17.251], [4.164, 24.74, 17.291], [4.206, 21.957, 17.348], [4.234, 19.136, 17.32], [4.192, 16.358, 17.289], [4.191, 13.616, 17.258], [5.595, 23.327, 19.332], [5.595, 20.551, 19.332], [5.595, 17.775, 19.332], [5.595, 14.999, 19.332], [5.595, 26.103, 19.332], [8.396, 23.327, 19.332], [8.396, 20.551, 19.332], [8.396, 17.775, 19.332], [8.396, 14.999, 19.332], [8.396, 26.103, 19.332], [6.996, 24.715, 21.327], [6.996, 21.939, 21.327], [6.996, 19.163, 21.327], [6.996, 16.387, 21.327], [6.996, 13.611, 21.327], [4.195, 24.715, 21.327], [4.195, 21.939, 21.327], [4.195, 19.163, 21.327], [4.195, 16.387, 21.327], [4.195, 13.611, 21.327]]}, "notes_on_the_results": {"warnings": ["By PET-MAD's energies of known phases, these two would react, by 0.37 eV an atom. This is their contact before any new phase has grown."]}, "run_times": ["search of a film's placings with PET-MAD (88 atoms): 64 s on 16 vCPUs (AMD EPYC).", "r²SCAN+rVV10 relaxation of a slab, 5 runs (40 to 88 atoms): 40 to 238 s each on 16 vCPUs (AMD EPYC, Intel Xeon)."]}